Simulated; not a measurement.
{"material": "amorphous WO₃", "defect": "Nb in place of W", "method": "These results are calculated by density functional theory, in the hybrid HSE06 unless a key names another functional. The film is modelled by 6 periodic cells, with no surface, which were chosen from 7 for a low energy and a wide gap. First the learned potential PET-MAD-S 1.6 quenched them from the melt at about 70 K/ps, with springs to keep hot anions from pairing. r²SCAN then aged each by keeping whichever of over 100 local disturbances lowered it, and r²SCAN+rVV10 relaxed it to zero stress. Plain r²SCAN then relaxed its atoms once more. Each site is a random W atom of a cell. The film only relaxes about the defect, and isn't melted or annealed with it, so an impurity that was there during growth may be bonded otherwise. Our plane-wave PAW DFT code relaxed each charge at fixed volume and spin, first in r²SCAN (500 eV) from distorted starts and from the neighbouring charges' structures, and then in HSE06 (450 eV) from the best of those, at Γ. Spin–orbit coupling and zero-point motion are left out. Charged cells have Kumagai and Oba's correction, and vertical levels that of Gake et al., both in our own code, with the film's dielectric constants from perturbation theory in r²SCAN, at Γ in one to three of its cells.", "known_error": "In our tests, mostly on vacancies, H and main-group guests in oxides and nitrides, a site's thermodynamic level in HSE06 moved by 0.05 eV in VASP at the same structures (root mean square), by 0.2 in a cell four times as large, and by 0.2 with 60% more starts, which moved a mean of six sites by 0.1. Most hardly moved, and a few by 1 eV or more. Those starts moved HSE06's vertical levels by 0.4 eV, and formation energies in both HSE06 and r²SCAN by 0.2, apart from two sites in Si₃N₄. Where we compared them, HSE06's gaps of such cells lay from about 1.5 eV under measured ones (SiO₂ and AlN) to about 1 over (Nb₂O₅), so whether a level near an edge is in a real film's gap isn't settled.", "check_against_measurements": "In HSE06, eleven vertical levels in amorphous oxides were 0.9 eV from measured absorption, photoemission and detrapping energies (root mean square), which misses our bar of 0.6, though an absorption also has the attraction that these leave out. The error in a change was 1.2 eV, against 2.1 for predicting none. HSE06's thermodynamic levels in two silicate glasses failed against redox potentials in melts: under 80% of pairs were in order, and changes were worse than predicting none. A melt compensates each charge and these cells don't, and the errors follow the defect's charge, by about 1 eV for each unit.", "definitions": "A level is the Fermi level at which two relaxed charges are equal in energy, whatever barrier lies between them. A vertical level keeps the atoms of its first charge, and has no attraction between electron and hole. Each method's edges are its own highest filled and lowest empty levels of the same cell with nothing added. They can be tail states, and they and the film's own traps can lie on the miscoordinated atoms that a fast quench leaves. U is the level at which a charge gains an electron less that at which it loses one. It is given only at sites where every carrier is on or beside the defect, and the spin on the Nb changes in both steps with no bond between anions made or broken, so its mean needn't be the difference of the mean levels. A carrier counts as spread if under about half of it lies in a sphere of 15 atoms' volume. So small a cell can't hold a shallow, hydrogen-like state. A state with no unpaired electron is spin-restricted. Each method has its own state of each charge, which is the lowest that it found, except that one with a spread carrier has to be 0.7 eV lower to count, and one with a carrier trapped elsewhere 0.5 eV. Charges that weren't tried can be lower, as the film itself can trap further carriers. A bond is any contact within 0.45 Å of the covalent radii's sum that no third atom bridges at over 80°. Formation energies have the Fermi level at the method's own valence edge, and exchange atoms with bcc Nb and bcc W. They leave out what the glass itself gained, where undoing the defect shows a gain. If the Nb held all the change, its formal valence would be the charge plus 6. An atom's spin or share is that in its Voronoi cell.", "charges_tried": ["0", "−1", "−2", "−3"], "site": "1 of 6", "place_angstrom": [1.26, 12.29, 11.23], "bonds_of_the_W_that_was_there_in_r2scan": "O at 1.68, O at 1.81, O at 1.87, O at 1.91, O at 2.02 Å", "the_host_cells_atoms_by_number_of_bonds_in_r2scan": {"O": {"1": 15, "2": 64, "3": 2}, "W": {"4": 1, "5": 11, "6": 15}}, "structure_before_relaxing_made_from_the_r2scan_host": {"lattice_angstrom": [[7.698, -0.561, 0.898], [-0.561, 14.321, 0.004], [0.907, 0.011, 14.801]], "positions_angstrom": {"O1": [1.35, 9.5, 7.92], "O2": [3.73, 1.76, 2.95], "O3": [6.06, 6.35, 1.94], "O4": [3.58, 9.76, 12.14], "O5": [6.29, 10.19, 11.89], "O6": [10.1, 3.61, 9.81], "O7": [5.3, 1.0, 10.21], "O8": [7.81, 2.11, 10.06], "O9": [10.26, 9.09, 4.66], "O10": [-0.92, -0.09, 4.93], "O11": [8.85, 5.37, 15.01], "O12": [6.98, 7.35, 10.54], "O13": [1.47, 10.93, 5.85], "O14": [10.16, 1.88, 11.82], "O15": [6.04, 0.47, 13.98], "O16": [12.64, 7.96, 5.04], "O17": [3.41, 7.59, 2.33], "O18": [2.94, 11.73, 7.85], "O19": [9.33, 4.67, 7.25], "O20": [7.71, 2.51, 12.82], "O21": [6.68, 5.74, 7.9], "O22": [13.32, 10.51, 4.89], "O23": [8.38, 12.3, 5.19], "O24": [4.68, 11.65, 13.75], "O25": [2.79, 12.42, 12.19], "O26": [9.25, 10.91, 2.98], "O27": [7.54, -0.59, 10.08], "O28": [14.45, 11.84, 2.8], "O29": [15.32, 9.04, 5.65], "O30": [7.5, 1.92, 3.49], "O31": [13.77, 7.51, 7.34], "O32": [2.96, 8.09, 13.92], "O33": [8.05, 4.69, 2.91], "O34": [3.86, 0.63, 12.33], "O35": [0.86, 11.74, 9.44], "O36": [11.8, 11.4, 2.44], "O37": [4.53, 11.26, 10.05], "O38": [1.59, 0.71, 1.72], "O39": [5.66, 7.35, 14.58], "O40": [6.41, 5.96, 4.95], "O41": [5.16, 14.16, 3.34], "O42": [6.26, 4.53, 14.89], "O43": [10.97, 11.66, 4.98], "O44": [2.15, 10.61, 14.28], "O45": [1.21, 7.3, 3.85], "O46": [2.71, 8.28, 6.01], "O47": [2.48, 6.06, 0.59], "O48": [1.61, 8.01, 11.43], "O49": [3.02, 2.79, 6.29], "O50": [3.92, 9.3, 8.51], "O51": [3.57, -0.01, 6.26], "O52": [0.04, 13.15, 12.0], "O53": [5.75, 1.41, 7.74], "O54": [0.39, 8.53, 13.76], "O55": [9.5, 4.7, 12.18], "O56": [-0.97, 11.02, 7.58], "O57": [8.79, 0.45, 14.3], "O58": [4.68, 4.62, 6.33], "O59": [1.46, 1.26, 4.37], "O60": [5.32, 12.97, 8.17], "O61": [3.41, 4.15, 13.48], "O62": [2.15, 3.82, 3.98], "O63": [4.08, 6.82, 7.68], "O64": [5.48, 3.75, 3.25], "O65": [5.77, 1.68, 1.38], "O66": [7.61, 4.64, 10.55], "O67": [0.95, 3.47, 14.45], "O68": [15.32, 14.36, 8.68], "O69": [1.82, 7.13, 9.02], "O70": [3.18, 13.22, 14.75], "O71": [7.22, 6.05, 12.89], "O72": [12.82, 10.08, 7.37], "O73": [0.56, 13.01, 6.88], "O74": [9.86, 2.79, 2.2], "O75": [5.25, 1.82, 5.08], "O76": [3.35, 1.48, 8.54], "O77": [2.06, 13.84, 10.21], "O78": [3.59, 6.15, 4.65], "O79": [10.97, 9.08, 1.63], "O80": [5.22, 13.01, 11.88], "O81": [1.01, 10.56, 11.9], "W82": [2.88, 4.51, 5.45], "W83": [3.47, 1.08, 10.26], "W84": [5.54, 6.21, 6.75], "W85": [8.1, 6.28, 11.2], "W86": [1.76, 9.12, 12.82], "W87": [7.0, 0.78, 9.23], "W88": [1.99, 2.05, 2.68], "W89": [13.01, 11.81, 3.7], "W90": [4.63, 11.38, 8.18], "W91": [3.36, 11.4, 15.31], "W92": [4.3, 1.49, 6.63], "W93": [13.62, 8.93, 6.13], "W94": [6.47, 5.24, 3.3], "W95": [7.61, 1.66, 14.37], "W96": [0.75, 11.34, 7.63], "W97": [2.8, 7.82, 4.11], "W98": [5.77, 1.7, 3.2], "W99": [4.83, 11.04, 11.89], "W100": [2.71, 8.23, 7.85], "W101": [3.22, 7.78, 0.5], "W102": [7.18, 5.96, 14.72], "W103": [0.7, -0.03, 5.43], "W104": [4.22, 13.72, 13.23], "W105": [9.05, 3.36, 11.13], "W106": [2.44, 4.53, 14.81], "W107": [9.48, 10.79, 4.98], "Nb108": [1.26, 12.29, 11.23]}}, "gap_in_hse06_ev": 3.86, "gap_in_r2scan_ev": 2.8, "levels": [{"charges": "0/−1", "above_valence_edge_in_hse06_ev": 1.28, "below_conduction_edge_in_hse06_ev": 2.57, "above_valence_edge_in_r2scan_ev": 0.61, "notes_on_hse06": ["Here the spin changes on the atoms beside the Nb, and hardly on the Nb itself."]}, {"charges": "−1/−2", "above_valence_edge_in_hse06_ev": 3.7, "below_conduction_edge_in_hse06_ev": 0.15, "above_valence_edge_in_r2scan_ev": 2.86, "notes_on_hse06": ["Here a carrier lies mainly on the film's atoms beyond the defect's first neighbours at charge −2, in a trap that the film has anyway or that the defect made."]}, {"charges": "−2/−3", "above_valence_edge_in_hse06_ev": 3.8, "below_conduction_edge_in_hse06_ev": 0.06, "above_valence_edge_in_r2scan_ev": 2.99, "notes_on_hse06": ["Here a carrier lies mainly on the film's atoms beyond the defect's first neighbours at charge −2 and −3, in a trap that the film has anyway or that the defect made."]}], "vertical_levels": [{"from_charge": "0", "to_charge": "−1", "above_valence_edge_in_hse06_ev": 3.14, "below_conduction_edge_in_hse06_ev": 0.71}, {"from_charge": "−1", "to_charge": "0", "above_valence_edge_in_hse06_ev": 0.05, "below_conduction_edge_in_hse06_ev": 3.8}], "states_in_hse06": [{"charge": "0", "unpaired_electrons": 1, "carriers": "on or beside the defect", "lowest_of_the_charges_tried_at_fermi_levels": "below 1.28 eV", "formation_energy_in_r2scan_ev": 0.28, "bonds_of_the_added_Nb": "O at 1.68, O at 1.93, O at 1.97, O at 2.05, O at 2.08, O at 2.48 Å", "atoms_with_most_spin": [{"atom": "O25", "spin": 0.86, "from_the_added_atom_angstrom": 2.1, "bonds": "Nb at 2.08, W at 2.33, W at 2.48 Å"}], "other_minima": [{"uncorrected_energy_over_this_in_hse06_ev": 0.21, "unpaired_electrons": 1}], "unpaired_electrons_tried_in_either_method": [1], "starts": {"HSE06": 3, "r²SCAN": 10}, "largest_force_ev_per_angstrom": 0.034, "relaxed_positions_of_atoms_that_moved_over_0.15_angstrom": {"O2": [3.75, 2.0, 3.05], "O4": [3.74, 9.77, 12.13], "O5": [6.49, 10.48, 11.95], "O35": [0.62, 11.83, 9.26], "O37": [4.7, 11.2, 10.0], "O38": [1.74, 0.71, 1.76], "O39": [5.78, 7.41, 14.7], "O45": [1.14, 7.38, 3.97], "O47": [2.59, 6.02, 0.49], "O52": [-0.08, 13.29, 12.03], "O56": [-0.97, 10.78, 7.36], "O60": [5.25, 12.89, 8.05], "O73": [0.43, 12.99, 6.8], "O76": [3.27, 1.35, 8.55], "O77": [2.14, 13.72, 10.31], "Nb108": [0.93, 12.29, 11.15]}}, {"charge": "−1", "unpaired_electrons": 0, "lowest_of_the_charges_tried_at_fermi_levels": "above 1.28 eV and below 3.70 eV", "formation_energy_in_r2scan_ev": 0.9, "correction_included_in_hse06_ev": 0.06, "bonds_of_the_added_Nb": "O at 1.68, O at 1.89, O at 1.97, O at 2.01, O at 2.10 Å", "other_minima": [{"uncorrected_energy_over_this_in_hse06_ev": 0.37, "unpaired_electrons": 0}], "unpaired_electrons_tried_in_either_method": [0], "starts": {"HSE06": 2, "r²SCAN": 9}, "largest_force_ev_per_angstrom": 0.035, "relaxed_positions_of_atoms_that_moved_over_0.15_angstrom": {"O2": [3.74, 2.01, 3.02], "O6": [10.19, 3.69, 9.9], "O7": [5.42, 1.15, 10.22], "O8": [7.96, 2.15, 10.04], "O17": [3.15, 7.56, 2.33], "O25": [2.94, 12.45, 12.17], "O45": [1.11, 7.37, 4.08], "O52": [0.13, 13.3, 11.98], "O56": [-0.95, 10.85, 7.56], "O61": [3.29, 4.06, 13.47], "O76": [3.47, 1.64, 8.58], "O77": [2.24, 13.94, 10.15], "W83": [3.59, 1.18, 10.28]}}, {"charge": "−2", "unpaired_electrons": 1, "carriers": "some trapped elsewhere in the film", "lowest_of_the_charges_tried_at_fermi_levels": "above 3.70 eV and below 3.80 eV", "formation_energy_in_r2scan_ev": 3.75, "correction_included_in_hse06_ev": 0.22, "bonds_of_the_added_Nb": "O at 1.68, O at 1.89, O at 1.97, O at 1.99, O at 2.11 Å", "atoms_with_most_spin": [{"atom": "W97", "spin": 0.25, "from_the_added_atom_angstrom": 8.5, "bonds": "O at 1.68, O at 1.88, O at 1.89, O at 1.95, O at 1.98, O at 2.29 Å"}, {"atom": "W107", "spin": 0.21, "from_the_added_atom_angstrom": 7.2, "bonds": "O at 1.72, O at 1.86, O at 1.90, O at 1.93, O at 1.95, O at 2.28 Å"}, {"atom": "W91", "spin": 0.16, "from_the_added_atom_angstrom": 4.7, "bonds": "O at 1.75, O at 1.83, O at 1.92, O at 1.94, O at 2.02, O at 2.06 Å"}, {"atom": "W101", "spin": 0.13, "from_the_added_atom_angstrom": 6.8, "bonds": "O at 1.76, O at 1.81, O at 1.83, O at 1.88, O at 1.90 Å"}], "other_minima": [{"uncorrected_energy_over_this_in_hse06_ev": 0.4, "unpaired_electrons": 1}], "unpaired_electrons_tried_in_either_method": [1], "starts": {"HSE06": 3, "r²SCAN": 8}, "largest_force_ev_per_angstrom": 0.036, "relaxed_positions_of_atoms_that_moved_over_0.15_angstrom": {"O2": [3.74, 2.0, 3.02], "O6": [10.18, 3.69, 9.91], "O7": [5.42, 1.17, 10.22], "O8": [7.96, 2.16, 10.04], "O17": [3.06, 7.56, 2.32], "O18": [2.97, 11.57, 7.74], "O25": [2.94, 12.45, 12.15], "O35": [0.92, 11.79, 9.31], "O39": [5.7, 7.43, 14.73], "O45": [1.08, 7.4, 4.16], "O46": [2.85, 8.24, 6.08], "O47": [2.52, 6.0, 0.43], "O52": [0.14, 13.3, 11.9], "O56": [-0.97, 10.86, 7.59], "O60": [5.3, 12.87, 8.05], "O61": [3.28, 4.01, 13.47], "O67": [0.81, 3.53, 14.49], "O76": [3.47, 1.66, 8.57], "O77": [2.28, 13.93, 10.12], "W83": [3.6, 1.18, 10.27], "W87": [7.08, 0.9, 9.18]}}, {"charge": "−3", "unpaired_electrons": 2, "carriers": "some trapped elsewhere in the film", "lowest_of_the_charges_tried_at_fermi_levels": "above 3.80 eV", "formation_energy_in_r2scan_ev": 6.75, "correction_included_in_hse06_ev": 0.46, "bonds_of_the_added_Nb": "O at 1.68, O at 1.89, O at 1.98, O at 1.98, O at 2.10 Å", "atoms_with_most_spin": [{"atom": "W88", "spin": 0.48, "from_the_added_atom_angstrom": 7.5, "bonds": "O at 1.67, O at 1.95, O at 1.98, O at 2.01, O at 2.04, O at 2.25 Å"}, {"atom": "W98", "spin": 0.28, "from_the_added_atom_angstrom": 7.9, "bonds": "O at 1.80, O at 1.88, O at 1.89, O at 1.94, O at 2.04, O at 2.07 Å"}, {"atom": "W97", "spin": 0.25, "from_the_added_atom_angstrom": 8.5, "bonds": "O at 1.68, O at 1.88, O at 1.90, O at 1.95, O at 1.98, O at 2.29 Å"}, {"atom": "W107", "spin": 0.2, "from_the_added_atom_angstrom": 7.2, "bonds": "O at 1.72, O at 1.86, O at 1.91, O at 1.91, O at 1.95, O at 2.27 Å"}], "other_minima": [{"uncorrected_energy_over_this_in_hse06_ev": 0.27, "unpaired_electrons": 0}, {"uncorrected_energy_over_this_in_hse06_ev": 0.45, "unpaired_electrons": 2}], "unpaired_electrons_tried_in_either_method": [0, 2], "starts": {"HSE06": 5, "r²SCAN": 13}, "largest_force_ev_per_angstrom": 0.018, "relaxed_positions_of_atoms_that_moved_over_0.15_angstrom": {"O2": [3.72, 2.05, 3.08], "O6": [10.18, 3.69, 9.94], "O7": [5.42, 1.18, 10.26], "O8": [7.99, 2.15, 10.04], "O10": [-0.97, -0.03, 4.79], "O13": [1.28, 10.85, 5.82], "O17": [3.02, 7.52, 2.32], "O18": [2.98, 11.55, 7.72], "O23": [8.24, 12.22, 5.2], "O25": [2.95, 12.44, 12.16], "O28": [14.42, 11.96, 2.98], "O29": [15.23, 8.93, 5.53], "O31": [13.69, 7.41, 7.23], "O33": [8.18, 4.81, 2.93], "O35": [0.93, 11.77, 9.32], "O39": [5.72, 7.46, 14.77], "O41": [4.9, 14.16, 3.35], "O42": [6.21, 4.67, 14.88], "O45": [1.06, 7.35, 4.18], "O47": [2.57, 5.99, 0.37], "O51": [3.73, 0.03, 6.4], "O52": [0.14, 13.29, 11.89], "O56": [-0.99, 10.87, 7.61], "O59": [1.53, 1.11, 4.38], "O60": [5.32, 12.84, 8.0], "O61": [3.31, 3.98, 13.4], "O62": [1.97, 3.82, 4.04], "O64": [5.6, 3.77, 3.11], "O76": [3.48, 1.67, 8.6], "O77": [2.29, 13.93, 10.13], "W83": [3.61, 1.18, 10.28], "W87": [7.08, 0.9, 9.19], "W88": [1.76, 2.07, 2.65], "W98": [5.58, 1.7, 3.12]}}]}